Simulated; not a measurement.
{"formula": "CsNbB2O6", "space_group": "Pmn2_1", "property": "each d shell's own U and V, and the gap and moments with them", "method": {"name": "linear response for U and V, starting from the crystal as relaxed in r²SCAN", "program": "dft", "settings": {"element": "Nb"}, "run_in": "PBEsol+U+V", "as_run": ["The DFT code calculated U and V by linear response in PBEsol, without spin and with no atom moved, and repeated that until they were self-consistent."], "by_quantity": ["band gap: PBEsol with its own U and V"], "in_general": "U, the repulsion within a d shell, and V, that with the ligands' p shells, come from their occupations' response to shifted levels, self-consistently in PBEsol, on the ground state's structure and magnetic order. A U belongs to its functional and orbitals, here the 2+ ions'. Gaps missed measured ones by 0.7 eV on average. A 3d oxide's valence top can be falsely O p, as in LiCoO₂. The DFT code calculates the states, their responses and each U and V. Our own scripts take means, gaps and orbitals' shares from its outputs, and the middle of any V that it gives only as a range.", "caveats": ["U and V are calculated, but the orbitals on which they act were chosen here partly for giving gaps nearer to some measured ones, perhaps including this crystal's."]}, "notes": ["The DFT code calculated U and V by linear response in PBEsol, without spin and with no atom moved, and repeated that until they were self-consistent."], "structure": {"cell": {"a": 7.579, "b": 3.996, "c": 9.766}, "sites": [["Cs", "2a", 0, 0.0305, 0], ["Nb", "2a", 0, 0.3859, 0.3897], ["B", "4b", 0.1632, 0.5111, 0.678], ["O", "2a", 0, 0.5346, 0.7439], ["O", "2a", 0, 0.937, 0.3889], ["O", "4b", 0.1765, 0.4408, 0.5429], ["O", "4b", 0.191, 0.4346, 0.2551]], "relaxed_in": "r²SCAN", "starting_structure": "a measured one from the Crystallography Open Database"}, "values": {"mean_U_by_linear_response_in_eV": 4.55, "mean_V_to_the_ligands_by_linear_response_in_eV": 1.43, "band_gap_by_PBEsol+U+V_in_eV": 4.18, "largest_moment_of_an_atom_by_PBEsol+U+V_in_μB": 0, "d_share_of_the_valence-band_top_by_PBEsol+U+V_in_%": 1}, "notes_on_the_results": {"notes": ["U: Nb 4.55 eV. V: Nb–O 1.52 eV at 1.79 Å and 1.25 eV at 2.02 Å, with 1.52 eV at lengths between. The Nb–O bonds of 2.20 Å take the V of those of 1.79 Å, here and in the mean, since they join the same two atoms of the cell.", "Raising the d levels of one Nb atom drives electrons out of its shell at 0.372 per eV with the potential held, and at 0.156 once the other electrons have responded. U is roughly the difference of those two rates' reciprocals.", "Occupations of the natural d orbitals, out of 1: Nb, 2.76 electrons, 0.34, 0.30, 0.26 × 2, 0.23 of each spin.", "Band gap: U and V give 4.18 eV, the same U alone gives 3.67 eV, and plain PBEsol gives 3.33 eV.", "Within 0.3 eV of the k-mesh's band edges, the valence band is 97% O p, and the conduction band 69% Nb d, 10% O p and 21% other orbitals. Here d is counted on the 2+ ions' orbitals, and the other orbitals are all the rest, such as s bands and the other cations' empty shells."]}, "run_times": {"this_calculation": ["PBEsol+U+V self-consistent Hubbard parameters by DFPT with ground states and bands (20 atoms, 6 k-points, 6-point q-mesh): 5.0 min on 16 vCPUs (Intel Xeon)."]}}